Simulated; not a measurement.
{"formula": "Ba2Bi2O5", "space_group": "P2_1/c", "property": "barrier to an ion's migration", "of": {"ion": "Ba", "charge": 2, "mechanism": "vacancy", "path": "the easiest that leads in all three directions"}, "method": {"name": "r²SCAN in a supercell, on paths from nudged elastic bands in the learned potential PET-MAD", "program": "The DFT code, with UPET 0.3.1 and ASE 3.30 for the paths", "known_error": "For doubly charged ions in crystals without moments we have compared only four barriers with measurements, which plain r²SCAN missed by 0.1 to 0.3 eV, three of them too low; the highest of those barriers is about 2.7 eV."}, "notes": ["The barrier is the least energy, above the lowest form of one isolated vacancy, at which the hops that were found join into one network in three directions. The energy to make the vacancy, its binding to other defects, and zero-point motion are left out.", "The supercell has 72 atoms and repeats every 11.6 Å, with the crystal's lattice held. The vacancy is made by removing Ba²⁺, against a uniform background charge, so no polaron goes with it.", "The potential's own values come from structures that the learned potential PET-MAD relaxed and DFT didn't. The potential was trained on r²SCAN, and has no notion of charge.", "Fixed settings of the search for hops, unless a run says otherwise: BFGS relaxes the defect's forms to 0.015 eV/Å or for 150 steps, whichever comes first. A band starts with 5 to 9 images between its ends, and has springs of 1 eV/Å² and the improved tangent. FIRE moves it to 0.3 eV/Å or for 25 steps, and then, with its top image climbing and looser limits for the others, to 0.04 eV/Å or for 80 steps. A band that passes a resting place is split there. A top image that hasn't settled is then moved on its own, by BFGS. A hop is given up if its ends relax to other places, if over 0.12 eV/Å is left on its top image, or if an atom jumps over 2.2 Å between images. In a larger cell BFGS relaxes each form and saddle to 0.01 eV/Å or for 110 steps, with a saddle kept from moving along its band. Any band still running 120 minutes into the search is stopped, and so is any relaxation at 180 minutes.", "Fixed settings of DFT's correction of a hop: it takes up to 10 quasi-Newton steps, which start from the potential's force constants and move no atom over 0.2 Å. They end once the next is predicted to change the energy by under 0.02 eV, or 0.06 after the last that is allowed, and that change is added. A saddle whose first forces reach 0.15 eV/Å (rms) is also tested by a step off it, if any step is left.", "The values leave out spin–orbit coupling.", "The remaining notes are on the crystal's structure and ground state.", "With spin–orbit coupling a gap in r²SCAN is usually too narrow, so it needn't be nearer the real one than the gap without."], "caution": "Some of these results are doubtful; see the notes after them.", "values": {"barrier_in_all_three_directions_eV": 5.65, "hops_calculated_in_DFT": [{"between": "two Ba sites", "length_Å": 5.75, "saddle_above_the_lowest_form_eV": 5.65}], "neighbours_of_the_moving_ion": {"at_the_limiting_saddle": "1 O at 2.29 Å, 3 more O at 2.75 to 2.87 Å and 3 Bi at 3.07 to 3.17 Å", "nearest_other_atom_there": "O at 3.53 Å", "nearest_O_when_it_is_on_its_lattice_site": "5 at 2.58 to 2.87 Å"}, "by_the_learned_potential_alone": {"barrier_in_all_three_directions_without_size_correction_eV": null, "energies_along_the_limiting_hop_without_size_correction_eV": [0.0, 0.67, 0.72, 2.86, 4.45, 4.05, 3.03, 1.93, 0.9, 0.71, 0.01], "limiting_hop_bows_by_Å": 0.5}}, "structure": {"cell": {"a": 7.415, "b": 7.545, "c": 6.166, "beta": 100.36}, "sites": [["Ba", "4e", 0.3662, 0.0758, 0.2245], ["Bi", "4e", 0.1295, 0.6199, 0.2298], ["O", "2a", 0, 0, 0], ["O", "4e", 0.3091, 0.7316, 0.961], ["O", "4e", 0.3139, 0.0875, 0.7569]], "relaxed_in": "r²SCAN", "starting_structure": "a calculated one from the Materials Project"}, "ground_state": {"method": "r²SCAN", "program": "dft", "energy_above_hull_meV_per_atom": 0, "magnetic_order": "none"}, "notes_on_the_results": {"notes": ["The path also needs 2 other kinds of hop, with lower saddles, which this calculation left to the potential. The search tries no hop longer than 6.3 Å, and the 5.65 eV hop is nearly that long, so it may have missed a lower path.", "The barrier isn't corrected for the strain between the defect and its periodic copies, which is often worth 0.1 eV. The potential's correction, from a cell of 288 atoms (17.5 Å), wasn't applied, since its energies, on structures that it relaxed and DFT didn't, shift there against each other by up to 1.11 eV, which is more than strain would explain, so the cell's size may matter more than usual. By a sum over point charges, the charge's interaction with its copies makes the barrier too high by about 1.3 eV divided by the static permittivity, which wasn't calculated.", "On the potential's vacancy and saddle, r²SCAN found forces of 0.50 eV/Å (rms). Relaxing them in r²SCAN moved atoms by up to 0.58 Å. That took 1 step for the vacancy and 6 steps for the saddle.", "The easiest path, which crosses the crystal in the bc plane, takes 1.10 eV with a size correction, by a calculation that rests partly on structures which only the potential relaxed.", "The potential's own barrier has no value, since the top of a hop that may decide the barrier changes from 4.45 to 5.48 eV between supercells of 72 and 288 atoms. Taken as they stand, its energies give 4.45 eV in this supercell. The potential's own barrier is rough, as any over 3 eV is, since a potential learns few cells that are so squeezed.", "In the supercell the potential has 1.25 eV for the saddle that limits its own easiest path, and on the same structures, with no atom moved, a second potential, PET-OMat, has 1.23 eV.", "The search follows a limited number of forms and hops, and can miss a lower path. Of 7 candidate hops, 6 were followed to a saddle.", "The remaining notes are on the crystal's structure and ground state.", "Learned potentials relaxed some other structures of this formula and put them higher, and DFT didn't calculate them, so one may still be lower.", "Without spin–orbit coupling, a wide gap in r²SCAN of an oxide of Bi is typically within about 10% of the measured edge of absorption."]}, "run_times": {"this_property": ["The learned potential PET-MAD, relaxations and nudged elastic bands for a vacancy's hops (71 atoms, at least 6 paths, minima and saddles relaxed again with 287 atoms): 4.3 min on 16 vCPUs (Intel Xeon).", "The learned potential PET-MAD, finite-difference Hessian to precondition DFT's steps, 2 runs (71 atoms): 44 to 49 s each on 4 vCPUs.", "r²SCAN single point, 10 runs (71 atoms, 1 k-point, charged cell): 46 s to 2.2 min each on 4 vCPUs, summing to 15 min.", "Together these used 2.3 vCPU-hours."]}}